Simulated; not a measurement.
{"formula": "ScFe3Rh4", "space_group": "P4/mmm", "property": "plasma frequency and Fermi velocity", "method": {"name": "r²SCAN", "program": "The DFT code and BoltzTraP2 26.3.1", "known_error": "In our tests on 28 metals, its plasma frequencies missed the measured ones by 13% in the median and were mostly too high, most of all in the magnets Fe and FeSn, at 1.7 and 2.6 times the measured."}, "notes": ["BoltzTraP2 interpolated the bands from 1088 irreducible k-points. The sums over the Fermi surface are at 300 K, without spin–orbit coupling. The plasma frequency is Drude's, unscreened. All electrons are taken to have one mean free path λ, which isn't calculated. Correlations that make electrons heavier are left out.", "These are the figures of the magnetic order that is given, and can change much with that order.", "The remaining notes are on the crystal's structure and ground state.", "r²SCAN puts the magnetic metals Cr, Fe and Co too low in energy beside many of their compounds, so one that has been made can seem unstable, most of all where that element is among its competing phases.", "r²SCAN can give a metal moments that are too large, or that the real one lacks, and can choose the wrong order."], "caution": "The crystal's structure or ground state is in some doubt; see the notes after the results.", "structure": {"cell": {"a": 4.304, "c": 6.095}, "sites": [["Sc", "1a", 0, 0, 0], ["Fe", "1b", 0, 0, 0.5], ["Fe", "1c", 0.5, 0.5, 0], ["Fe", "1d", 0.5, 0.5, 0.5], ["Rh", "4i", 0, 0.5, 0.2602]], "relaxed_in": "r²SCAN", "starting_structure": "a calculated one from the Alexandria database"}, "values": {"plasma_frequency_eV": 3.76, "rms_fermi_velocity_1e5_m_per_s": 3.36, "resistivity_times_mean_free_path_1e-16_ohm_m2": 15.5, "lowest_plasma_frequency_eV": 3.25, "highest_plasma_frequency_eV": 3.99, "resistivity_times_mean_free_path_along_best_axis_1e-16_ohm_m2": 15.4, "resistivity_times_mean_free_path_along_worst_axis_1e-16_ohm_m2": 15.6, "spin_polarisation_of_current_percent": 29}, "ground_state": {"method": "r²SCAN", "program": "dft", "energy_above_hull_meV_per_atom": 30, "magnetic_order": "ferromagnetic"}, "notes_on_the_results": {"notes": ["The plasma frequency is 3.99 eV in the ab plane and 3.25 along c, with a root mean square of 3.76.", "The resistivity times λ is 15.6 × 10⁻¹⁶ Ω m² in the ab plane and 15.4 along c, with a harmonic mean of 15.5.", "The mean plasma frequency is 3.02 eV for the majority spin and 2.24 eV for the minority spin, which add in squares. In these sums the two spins have 0.10 and 0.58 states per eV and atom, with root-mean-square velocities of 7.14 and 2.16 × 10⁵ m/s. With one relaxation time, the current's spin polarisation is 29%, in favour of the majority spin.", "The remaining notes are on the crystal's structure and ground state.", "The ground state leaves out spin–orbit coupling, which is strong on Rh, and can change or remove the moments, and with them the order and any gap."]}, "run_times": {"this_property": ["r²SCAN single point with band energies, 9 runs (8 atoms, 768 k-points, spin-polarised): from 11 s (bands at 75 k-points) to 23 s (bands at 320 k-points) on 16 vCPUs (AMD EPYC), summing to 2.6 min.", "BoltzTraP2, band interpolation and Boltzmann transport, 4 runs (8 atoms, 15 bands): from 19 s (432 irreducible k-points) to 25 s (1,088 irreducible k-points) on 4 vCPUs (Intel Xeon), summing to 90 s.", "Together these used 48 vCPU-minutes."]}}